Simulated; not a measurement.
{"formula": "Sb2SiTe4", "space_group": "R-3m", "property": "refractive index and optical absorption", "method": {"name": "r²SCAN+rVV10 by independent particles, moved to HSE06's gap, without excitons, local fields, phonons or spin–orbit coupling", "program": "dft", "known_error": "In our test on PbTe, whose gap spin–orbit coupling nearly closes, this method falsely made it a solar cell of 28% efficiency."}, "notes": ["Coordinates of k are in the reciprocal axes of the conventional cell.", "The remaining notes are on the crystal's structure and ground state.", "Without spin–orbit coupling, a narrow gap in r²SCAN+rVV10 of a compound of Sb, Te, Hg or Tl can be too wide as well as too narrow.", "With spin–orbit coupling a gap in r²SCAN+rVV10 is usually too narrow, so it needn't be nearer the real one than the gap without."], "caution": "Some of these results are doubtful; see the notes after them.", "values": {"refractive_index_at_long_wavelengths": 6.94, "electronic_permittivity": 48.2, "refractive_index_at_589_nm": 3.91, "refractive_index_at_589_nm_by_polarisation": {"across c": 3.76, "along c": 4.2}, "birefringence_at_long_wavelengths": 0.7, "birefringence_at_589_nm": 0.445, "abbe_number": null, "onset_of_direct_absorption_at_1_per_μm_eV": 0.49, "onset_above_band_gap_eV": 0.1, "onset_of_direct_absorption_at_10_per_μm_eV": 0.92, "direct_absorption_at_589_nm_per_μm": 100, "efficiency_of_an_ideal_solar_cell_0.5_μm_thick_by_direct_absorption_percent": 8.9}, "structure": {"cell": {"a": 4.22, "c": 41.272}, "sites": [["Sb", "6c", 0, 0, 0.4215], ["Si", "3a", 0, 0, 0], ["Te", "6c", 0, 0, 0.13], ["Te", "6c", 0, 0, 0.2947]], "relaxed_in": "r²SCAN+rVV10", "starting_structure": "a calculated one from the Alexandria database"}, "ground_state": {"method": "r²SCAN+rVV10", "program": "dft", "energy_above_hull_meV_per_atom": 110, "magnetic_order": "none"}, "notes_on_the_results": {"notes": ["Spin–orbit coupling takes much of HSE06's gap, so this spectrum, which lacks it, may be far from the real one.", "Every transition is moved up by 0.22 eV, which makes the least direct gap 0.44 eV, as in HSE06. The band gap in HSE06 is 0.39 eV, and without phonons nothing is absorbed between the two.", "The transition across r²SCAN+rVV10's least direct gap, at the zone-boundary point k = (0, 0, 1.5), is allowed: its Kane energy 2|p|²/m is 5.73 eV, as a mean over polarisations (8.6 across c and 0.00 along c). That is summed over the 2 transitions within about 0.03 eV of the lowest.", "Some polarisation reaches 1 per μm at 0.47 eV, and at 0.65 eV all of them do, a spread of 0.18 eV. By axis, it is first reached at 0.47 eV across c and 0.65 eV along c.", "Up to 7 eV, the mean ε₂, smoothed, has a peak of 84 at 1.5 eV.", "Light of 589 nm lies above the direct gap, so the index there is the real part of a complex one, which we haven't tested and which can change fast with the wavelength. The mean index doesn't rise from 656 nm to 486, where it is 4.50 and 3.71, so it has no Abbe number.", "Sunlight (AM1.5G) offers 67.1 mA/cm² above the band gap of 0.39 eV, of which a film 500 nm thick on a mirror, with no reflection at its front, absorbs 65.7. With only the radiative loss of a perfect absorber with that gap, a film's efficiency would be 8.9%. That is as uncertain as the absorption near the edge.", "The shift exceeds the gap that it corrects, so the strength of the absorption near the edge is uncertain. Local fields would lower the index and the absorption most for light polarised perpendicular to its layers. In our tests on four layered semiconductors, that index less the one within the layers was 0.2 to 0.6 too high, so a large birefringence may be half the real one, and a small one many times too small or of the wrong sign. If p, d or f levels of Sb and Te form a band edge, spin–orbit coupling mixes them, which can shrink the spread between polarisations.", "Spin–orbit coupling, which is left out, narrows the least direct gap by 0.35 eV, and may move the onsets by as much. A solar cell's efficiency could be far from this one.", "Spin–orbit coupling may invert these bands, which would make this spectrum's edge false.", "The onsets share the error of HSE06's gap. In our tests on 27 semiconductors to which it gave under 1 eV, HSE06 missed the measured gap by 0.2 eV on average."]}, "run_times": {"this_property": ["HSE06 single point with band energies, 2 runs (7 atoms, 100 k-points): 32 s (bands at 7 k-points) and 32 s (bands at 3 k-points) on 16 vCPUs (AMD EPYC).", "r²SCAN+rVV10 single point with independent-particle optics, 2 runs (7 atoms, 169 k-points): 17 s (1 k-point for the optics, 10 empty bands) and 5.3 min (38 empty bands) on 4 vCPUs (AMD EPYC).", "Together these used 39 vCPU-minutes."]}}